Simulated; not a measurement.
{"formula": "SrCaCuO3", "space_group": "Imm2", "property": "effective masses", "method": {"name": "r²SCAN without spin–orbit coupling or phonons, as the bare bands' conductivity masses, averaged over each edge's carriers at 300 K", "program": "The DFT code and BoltzTraP2 26.3.1", "known_error": "We have no test on magnets, whose masses depend strongly on the functional."}, "notes": ["A carrier's mass is the harmonic mean over directions.", "The distance to the next band is the least at one k-point, among the states within 0.1 eV of the edge.", "The masses are averaged over magnetic domains.", "The moments are held in their order, which a real crystal may have lost at 300 K. Another order, even of nearly the same energy, can halve or double a heavy mass.", "The remaining notes are on the crystal's structure and ground state.", "r²SCAN can choose the wrong magnetic order, or give one to a crystal that really has none."], "caution": "Some of these results are doubtful; see the notes after them.", "structure": {"cell": {"a": 3.383, "b": 3.858, "c": 12.383}, "sites": [["Sr", "2a", 0, 0, 0], ["Ca", "2a", 0, 0, 0.2963], ["Cu", "2a", 0, 0, 0.6493], ["O", "2a", 0, 0, 0.4892], ["O", "2a", 0, 0, 0.8042], ["O", "2b", 0, 0.5, 0.6551]], "relaxed_in": "r²SCAN", "starting_structure": "a calculated one from the Materials Project"}, "values": {"electron_mass_mₑ": 1.8, "electron_masses_by_direction_mₑ": {"along b": 0.73, "along c": 3.5, "along a": 35}, "electron_density_of_states_mass_mₑ": 4.9, "effective_density_of_conduction_states_at_300_K_per_cm3": 2.8e+20, "distance_to_the_next_conduction_band_of_its_spin_eV": 1.33, "hole_mass_mₑ": 0.79, "hole_masses_by_direction_mₑ": {"along b": 0.28, "along c": 4.6, "along a": 44}, "hole_density_of_states_mass_mₑ": 3.2, "effective_density_of_valence_states_at_300_K_per_cm3": 1.4e+20, "distance_to_the_next_valence_band_of_its_spin_eV": 0.98}, "ground_state": {"method": "r²SCAN", "program": "dft", "energy_above_hull_meV_per_atom": 20, "magnetic_order": "antiferromagnetic"}, "notes_on_the_results": {"notes": ["The gap of these bands, 1.13 eV, is well under HSE06's, 3.22, but HSE06 can overstate the gaps of such compounds, so either may be the nearer.", "The magnetic cell is twice as large as the crystal's primitive cell. That folds the bands, so the next band can be the same one, brought from another wavevector.", "The remaining notes are on the crystal's structure and ground state.", "Without a U, the gap in r²SCAN of a compound with moments on an open d shell can be several times too narrow."]}, "run_times": {"this_property": ["r²SCAN single point with band energies, 6 runs (12 atoms, 256 k-points, spin-polarised): from 15 s (bands at 1 k-point) to 62 s (bands at 320 k-points) on 16 vCPUs (AMD EPYC), summing to 3.9 min.", "BoltzTraP2, band interpolation and Boltzmann transport (12 atoms, 4 bands, 619 irreducible k-points): 10 s on 4 vCPUs (AMD EPYC).", "Together these used 64 vCPU-minutes."]}}